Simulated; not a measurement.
{"formula": "Al2SiO4(OH)2", "space_group": "Pnma", "property": "the elastic constants, and the bulk, shear and Young's moduli", "method": {"name": "small strains, starting from the crystal as relaxed in BLYP", "program": "our DFT code", "run_in": "BLYP", "as_run": ["Our DFT code strained the relaxed crystal, in BLYP."], "in_general": "The cell is strained slightly along each independent direction, its atoms are relaxed, and the elastic constants are read from the stresses, in the ground state's own method and magnetic order. The moduli are Hill's means for a dense polycrystal at 0 K. They say how a perfect crystal gives at first, and nothing of when it yields or breaks. Our DFT code, VASP or ABINIT gives the forces and stresses, and our own scripts fit the constants to them. Outside our DFT code they also relax the atoms, and they correct VASP's stress for its cutoff.", "caveats": ["The real crystal has each H in one of two places at random. This is an ordered model of it."]}, "notes": ["Our DFT code strained the relaxed crystal, in BLYP."], "structure": {"cell": {"a": 9.099, "b": 8.721, "c": 4.753}, "sites": [["Al", "8d", 0.1309, 0.0806, 0.0951], ["H", "8d", 0.2233, 0.1346, 0.5462], ["Si", "4c", 0.4404, 0.25, 0.8949], ["O", "4c", 0.0327, 0.25, 0.3023], ["O", "4c", 0.2566, 0.25, 0.9343], ["O", "8d", 0.0085, 0.5968, 0.207], ["O", "8d", 0.2491, 0.5599, 0.9056]], "relaxed_in": "BLYP", "starting_structure": "a calculated one from the Open Quantum Materials Database"}, "values": {"bulk_modulus_in_GPa": 140, "shear_modulus_in_GPa": 95, "Young's_modulus_in_GPa": 232}, "notes_on_the_results": {"notes": ["Elastic constants in GPa (atoms relaxed under strains of about 1%, x along a and y in the plane of a and b): C₁₁ = 312, C₁₂ = 73.7, C₁₃ = 106, C₂₂ = 240, C₂₃ = 56.8, C₃₃ = 253, C₄₄ = 91.2, C₅₅ = 110, C₆₆ = 86.1.", "A polycrystal, by Hill's mean: bulk modulus 140 GPa, shear modulus 94.6 GPa, Young's modulus 232 GPa, Poisson's ratio 0.22."]}, "run_times": {"this_calculation": ["Our DFT code, BLYP relaxation in a fixed cell for the elastic constants, 7 runs (44 atoms, 54 k-points): from 10 s (3 steps) to 30 s (7 steps) on 16 vCPUs (AMD EPYC), summing to 2.3 min."]}}